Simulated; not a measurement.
{"formula": "Sr3TiMo2O9", "space_group": "C2", "property": "effective masses", "method": {"name": "r²SCAN+U without spin–orbit coupling or phonons, as the bare bands' conductivity masses, averaged over each edge's carriers at 300 K", "program": "The DFT code and BoltzTraP2 26.3.1", "known_error": "We have no test on magnets, whose masses depend strongly on the functional and the U."}, "notes": ["A carrier's mass is the harmonic mean over directions.", "The distance to the next band is the least at one k-point, among the states within 0.1 eV of the edge.", "The moments are held in their order, which a real crystal may have lost at 300 K. Another order, even of nearly the same energy, can halve or double a heavy mass.", "These masses can depend strongly on the U, and with the same U two codes differed by a quarter in one of our tests. Real carriers in such a crystal may hop as small polarons, which are left out.", "The remaining notes are on the crystal's structure and ground state.", "The gap in r²SCAN+U may be too narrow, but a U on Mo or W can also open a gap in a crystal that is really a metal.", "r²SCAN+U can choose the wrong magnetic order, or give one to a crystal that really has none.", "With a U, an order of the d orbitals can distort a crystal far more than it really does."], "values": {"electron_mass_mₑ": 3.0, "electron_masses_by_direction_mₑ": {"along [101]": 1.5, "at 20° from [10−1]": 5.6, "along b": 7.1}, "electron_density_of_states_mass_mₑ": 6.1, "effective_density_of_conduction_states_at_300_K_per_cm3": 3.8e+20, "distance_to_the_next_conduction_band_of_its_spin_eV": 0.0, "hole_mass_mₑ": 2.0, "hole_masses_by_direction_mₑ": {"along b": 0.75, "at 5° from [10−1]": 8.2, "at 14° from [101]": 35}, "hole_density_of_states_mass_mₑ": 6.2, "effective_density_of_valence_states_at_300_K_per_cm3": 3.9e+20, "distance_to_the_next_valence_band_of_its_spin_eV": 0.0}, "structure": {"cell": {"a": 9.69, "b": 5.657, "c": 6.905, "beta": 90.84}, "sites": [["Sr", "2a", 0, 0, 0], ["Sr", "4c", 0.1676, 0.4997, 0.6628], ["Ti", "2b", 0, 0.0013, 0.5], ["Mo", "4c", 0.1659, 0.4995, 0.1687], ["O", "2a", 0, 0.5075, 0], ["O", "4c", 0.0793, 0.2364, 0.336], ["O", "4c", 0.0807, 0.746, 0.3377], ["O", "4c", 0.1675, 0.9919, 0.6615], ["O", "4c", 0.2479, 0.2588, 0.9975]], "relaxed_in": "r²SCAN+U (U = 1.4 eV on Ti and 2.7 eV on Mo)", "starting_structure": "a guess, made by putting other elements into another crystal's structure, and relaxing or resizing it with learned potentials"}, "ground_state": {"method": "r²SCAN+U", "program": "dft", "energy_above_hull_meV_per_atom": 9, "magnetic_order": "antiferromagnetic"}, "notes_on_the_results": {"notes": ["The magnetic cell is twice as large as the crystal's primitive cell. That folds the bands, so the next band can be the same one, brought from another wavevector.", "The remaining notes are on the crystal's structure and ground state.", "The crystal's relaxation began in space group P-3m1 with 15 atoms in the primitive cell, and didn't keep that symmetry."]}, "run_times": {"this_property": ["r²SCAN+U single point with band energies, 6 runs (30 atoms, 108 k-points, spin-polarised): from 62 s (bands at 2 k-points) to 4.2 min (bands at 320 k-points) on 16 vCPUs (AMD EPYC), summing to 17 min.", "BoltzTraP2, band interpolation and Boltzmann transport (30 atoms, 12 bands, 543 irreducible k-points): 7 s on 4 vCPUs (AMD EPYC).", "Together these used 4.5 vCPU-hours."]}}